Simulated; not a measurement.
{"formula": "Sr3CaTa2O9", "space_group": "P2_1/c", "property": "refractive index and optical absorption", "method": {"name": "r²SCAN by independent particles, moved to HSE06's gap, without excitons, local fields, phonons or spin–orbit coupling", "program": "dft", "known_error": "In our tests on 54 crystals with direct gaps over 1.2 eV, it missed the refractive index measured below the gap by 3% on average, while Abbe numbers were about a quarter too high, and absorption near the edge was often only half the measured."}, "notes": ["The onsets share the error of HSE06's gap. In our tests on 35 oxides of early transition metals to which it gave over 4 eV, HSE06's gap was always wider than the measured one, mostly an edge of absorption, by 1.0 eV on average.", "The remaining notes are on the crystal's structure and ground state.", "In a wide-gap oxide of Ti, V, Nb, Ta, Mo or W, the gap in r²SCAN is typically 0 to 15% below the measured edge of absorption, by our tests."], "caution": "Some of these results are doubtful; see the notes after them.", "structure": {"cell": {"a": 14.228, "b": 5.806, "c": 9.969, "beta": 90.19}, "sites": [["Sr", "4e", 0.0831, 0.0373, 0.3354], ["Sr", "4e", 0.2522, 0.5313, 0.508], ["Sr", "4e", 0.4114, 0.0327, 0.6672], ["Ca", "2a", 0, 0, 0], ["Ca", "2b", 0.5, 0, 0], ["Ta", "4e", 0.1645, 0.5052, 0.1719], ["Ta", "4e", 0.3348, 0.0037, 0.3388], ["O", "4e", 0.0663, 0.1891, 0.6035], ["O", "4e", 0.093, 0.7225, 0.6342], ["O", "4e", 0.1193, 0.0231, 0.8517], ["O", "4e", 0.2267, 0.5153, 0.9837], ["O", "4e", 0.2509, 0.2184, 0.2186], ["O", "4e", 0.273, 0.7231, 0.2408], ["O", "4e", 0.3797, 0.2277, 0.9304], ["O", "4e", 0.4043, 0.6989, 0.9536], ["O", "4e", 0.4333, 0.0203, 0.2082]], "relaxed_in": "r²SCAN", "starting_structure": "a guess, made by putting other elements into another crystal's structure, and relaxing or resizing it with learned potentials"}, "values": {"refractive_index_at_long_wavelengths": 1.96, "electronic_permittivity": 3.84, "refractive_index_at_589_nm": 2.0, "refractive_index_at_589_nm_by_polarisation": {"at 12° from a": 1.98, "along b": 2.0, "at 12° from c": 2.0}, "birefringence_at_long_wavelengths": 0.022, "birefringence_at_589_nm": 0.024, "abbe_number": 38, "onset_of_direct_absorption_at_1_per_μm_eV": 5.59, "onset_above_band_gap_eV": 0.21, "onset_of_direct_absorption_at_10_per_μm_eV": 5.79, "direct_absorption_at_589_nm_per_μm": 0, "efficiency_of_an_ideal_solar_cell_0.5_μm_thick_by_direct_absorption_percent": 0.0}, "ground_state": {"method": "r²SCAN", "program": "dft", "energy_above_hull_meV_per_atom": 0, "magnetic_order": "none"}, "notes_on_the_results": {"notes": ["Every transition is moved up by 1.07 eV, which makes the least direct gap 5.38 eV, as in HSE06. That is also its band gap.", "The transition across r²SCAN's least direct gap, at Γ, is forbidden or nearly so: its Kane energy 2|p|²/m is under 0.01 eV. The first transition at that point whose mean Kane energy is 1 eV or more lies 0.23 eV higher.", "The polarisations' onsets lie close together: their spread, from where one reaches 1 per μm to where all do, is 0.01 eV.", "Up to 12 eV, the mean ε₂, smoothed by 0.1 eV, has peaks of 5.7 at 7.4 eV and 4.6 at 10.2 eV.", "Spin–orbit coupling, which is left out, narrows the least direct gap by 0.07 eV, and may move the onsets by as much."]}, "run_times": {"this_property": ["HSE06 single point with band energies (60 atoms, 8 k-points, bands at 6 k-points): 59 s on 32 vCPUs (AMD EPYC).", "r²SCAN single point with independent-particle optics (60 atoms, 24 k-points, 12-point k-mesh for the optics, 536 bands, k·p interpolation between the k-points): 2.5 min on 16 vCPUs (AMD EPYC).", "r²SCAN single point with independent-particle optics (60 atoms, 24 k-points, 1 k-point for the optics, 222 empty bands): 52 s on 16 vCPUs (AMD EPYC).", "Together these used 85 vCPU-minutes."]}}